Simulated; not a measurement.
{"material": "amorphous SiO₂/largely crystalline HfO₂ with an oxide layer of 75% Pb and 25% Ta", "family": "dipole layers between amorphous silica and largely crystalline hafnia", "design": {"dopant": "Pb", "codopant": "Ta", "share": 25}, "added_cations_1e14_per_cm2": {"Pb": 5.44, "Ta": 1.81}, "method": "Learned potentials made this structure. NEP89 quenched the two films, and PET-MAD relaxed them, and then, with every mass set to 25 u, melted the middle of the stack at 5000 K, held it at 3200 K for 4.5 ps, cooled it to 1400 K in 9 ps and then to 100 K, and relaxed it. r²SCAN at 500 eV (PAW, Γ point, dipole correction) then relaxed it for up to 12 steps, towards 0.12 eV/Å. Atoms tagged 0 stayed where the potentials put them, and those tagged 2 moved as one body. The undoped stacks' and crystalline oxides' values were calculated beforehand in the DFT code, with the same PAW files. A threshold shift is the vacuum step of a blank, which is the same stack with a layer of HfO₂, less this stack's.", "check_against_measurements": "This method missed its check: for six elements, differences between mean shifts were 0.32 V off, where 0.25 was allowed and predicting no change gives 0.44. That supports a large change's direction, and not its size. The other quantities are unchecked. No measured shift was compared for Pb.", "limits": "There is no silicon channel, gate metal or fixed charge, and the layer was put at the interface by hand. The potentials have no explicit long-range electrostatics. PET-MAD's energies favour large dipoles more than r²SCAN's do, so it probably exaggerates differences between layers. The slab's free faces can set its gap. The melt's height is fixed by an assumed volume for each oxide, which the added thickness mostly repeats.", "note": "This is one small glass. Its step scatters from glass to glass by 0.6 to 1.2 V, depending on the layer, so only the mean of many is a prediction. A state's shares are as the DFT code divides it among the atoms, and another division would give other shares.", "zero_of_the_shifts": "The blank only adds HfO₂ to HfO₂, which should shift nothing, yet its vacuum step lies 0.26 ± 0.05 V from that of the stack with no layer, for an unknown cause. So the zero of these shifts is unsure by about that much, and those from the blank were mostly more negative than the measured ones.", "threshold_shift_of_all_cells_V": {"mean": -0.718, "standard_error": 0.073, "cells": 128, "mean_from_the_stack_with_no_layer": -0.453}, "r2SCAN": {"vacuum_step_hafnia_less_silica_eV": -0.603, "slab_gap_eV": 3.004, "highest_filled_state_shares": {"O": 0.77, "Si": 0.01, "Hf": 0.02, "Pb": 0.19, "Ta": 0.01}, "lowest_empty_state_shares": {"O": 0.31, "Si": 0.01, "Hf": 0.01, "Pb": 0.66, "Ta": 0.01}, "threshold_shift_V": -1.016, "largest_force_left_eV_per_angstrom": 0.091, "dopants": {"Pb": {"effective_coordination_number": 3.17, "oxygen_bond_angstrom": 2.313, "share_of_its_oxygens_on_Si": 0.33, "share_of_its_oxygens_on_Hf": 0.61}, "Ta": {"effective_coordination_number": 5.47, "oxygen_bond_angstrom": 1.974, "share_of_its_oxygens_on_Si": 0.1, "share_of_its_oxygens_on_Hf": 0.7}}, "Si_O_Si_bridges": 45, "oxygens_on_one_Si": 6, "O_O_bonds": 0}, "structure_from_the_learned_potentials": {"cell_angstrom": [10.5, 10.5, 30.0], "elements": "O O O O O O Si Si O Si Si O Si Si O O O Si O O O O O Si O Si O O O O O O Si O O Si Si Si O Si O O O O Si O O O Si O O Si Si Si O Si O O O Si O Si O O O Si O O O Si O O O Hf O Hf O O Hf O O O O O Hf Hf O O O O O O Hf O Hf O O O O Hf O O O O O O Hf Hf Hf Hf O O Hf O O O Hf Hf O O O Hf O O O Hf Hf Hf O Hf O O O Hf Hf O O Hf O O O O O Hf O Pb O O Ta O Pb O O Pb Pb Pb O O Pb Ta O O O", "tags": "0100101101011100000011111000011001011101100101010000111000100011111111112112211222121222121121121111222111121211222221222121222221211211121121111111111111111111111", "positions_angstrom": [[6.141, 8.973, 7.544], [6.51, 6.955, 13.108], [9.391, 1.949, 9.304], [10.166, 5.298, 6.498], [0.694, 7.884, 10.277], [6.963, 2.756, 8.656], [8.338, 3.191, 9.386], [9.761, 9.107, 14.362], [1.742, 6.793, 5.726], [4.304, 8.844, 10.773], [8.683, 5.002, 7.104], [8.97, 0.44, 11.364], [8.816, 3.72, 12.227], [3.095, 0.725, 12.071], [5.403, 3.307, 6.698], [3.148, 7.397, 7.902], [1.824, 9.548, 8.227], [3.17, 6.574, 6.498], [3.683, 3.306, 8.676], [4.172, 9.455, 9.293], [5.561, 9.286, 11.716], [8.789, 2.46, 13.249], [8.878, 7.14, 11.499], [3.427, 3.411, 10.292], [4.415, 7.191, 10.58], [0.199, 6.823, 6.248], [8.494, 9.266, 6.82], [4.538, 7.1, 5.769], [6.724, 8.22, 5.248], [3.457, 1.923, 10.976], [6.193, 7.468, 16.23], [7.877, 6.436, 6.882], [0.592, 8.653, 8.814], [2.032, 4.197, 10.56], [10.077, 9.801, 9.297], [9.048, 0.419, 9.753], [10.468, 7.452, 11.695], [5.675, 10.216, 13.062], [7.638, 0.006, 9.058], [7.558, 6.351, 12.079], [4.34, 0.638, 13.153], [3.407, 5.007, 6.749], [8.854, 4.558, 8.677], [0.896, 6.18, 12.103], [5.357, 8.448, 6.187], [8.2, 5.046, 12.865], [4.016, 9.436, 6.529], [1.754, 1.043, 12.866], [8.147, 7.855, 6.038], [7.968, 3.675, 6.418], [6.979, 1.038, 6.711], [7.304, 10.127, 7.531], [1.265, 4.611, 11.935], [5.252, 5.796, 10.157], [6.907, 0.727, 12.913], [4.506, 4.257, 7.665], [0.11, 7.644, 7.65], [5.345, 5.358, 8.578], [4.689, 5.422, 15.431], [3.329, 9.028, 7.977], [9.567, 7.525, 5.27], [6.842, 2.643, 7.046], [7.937, 3.359, 10.931], [9.276, 0.116, 13.958], [3.051, 9.658, 11.492], [8.491, 0.914, 12.819], [4.542, 4.5, 10.894], [8.354, 8.428, 14.918], [6.752, 5.955, 10.702], [6.882, 8.789, 15.607], [10.447, 8.434, 13.018], [10.353, 3.832, 11.808], [10.402, 3.519, 24.75], [3.518, 9.041, 18.737], [7.068, 9.843, 16.849], [10.4, 10.21, 23.224], [5.151, 9.091, 22.937], [6.869, 5.287, 21.08], [5.203, 6.59, 20.607], [5.15, 6.369, 22.738], [5.151, 3.84, 22.928], [6.898, 3.52, 24.747], [3.423, 2.467, 20.919], [8.65, 9.095, 22.932], [5.099, 1.287, 20.598], [6.9, 4.958, 23.218], [10.403, 6.326, 24.69], [10.398, 1.076, 24.701], [6.94, 7.803, 20.844], [1.65, 9.09, 22.933], [8.907, 2.623, 18.894], [3.486, 5.23, 21.126], [1.65, 7.617, 24.321], [3.465, 10.474, 21.056], [3.392, 3.917, 19.467], [8.651, 3.844, 22.935], [10.329, 5.197, 21.072], [3.226, 4.72, 17.401], [6.919, 2.436, 20.548], [6.951, 9.165, 19.318], [5.158, 1.118, 22.74], [8.65, 6.372, 22.735], [3.397, 8.766, 24.752], [6.908, 10.434, 20.987], [3.332, 7.71, 20.426], [3.472, 7.262, 17.491], [6.969, 3.61, 18.802], [1.65, 2.37, 24.326], [8.558, 6.486, 20.626], [5.15, 7.619, 24.324], [6.968, 2.261, 17.305], [5.156, 10.432, 18.971], [10.403, 4.956, 23.218], [3.401, 6.323, 24.693], [1.655, 6.367, 22.735], [10.399, 8.767, 24.748], [3.4, 10.204, 23.223], [10.39, 9.083, 19.442], [6.9, 6.326, 24.692], [6.901, 8.768, 24.75], [8.652, 1.124, 22.74], [1.721, 1.221, 20.589], [1.652, 3.837, 22.931], [0.313, 9.28, 15.551], [3.402, 3.517, 24.748], [3.401, 4.956, 23.218], [8.65, 7.622, 24.32], [5.152, 2.372, 24.322], [3.403, 1.075, 24.693], [8.7, 1.36, 20.609], [1.646, 1.117, 22.743], [5.433, 7.864, 18.866], [1.648, 10.13, 19.207], [6.901, 10.21, 23.225], [10.469, 3.907, 19.423], [10.367, 10.414, 21.064], [3.278, 9.857, 16.961], [8.651, 2.372, 24.327], [1.714, 5.182, 19.397], [8.624, 5.102, 19.114], [6.905, 1.077, 24.7], [4.952, 2.644, 18.892], [10.436, 2.425, 20.892], [1.646, 6.667, 20.698], [1.123, 7.533, 18.616], [4.951, 1.253, 16.936], [8.636, 7.874, 18.916], [5.865, 9.419, 14.462], [1.762, 6.0, 17.389], [10.388, 7.751, 20.91], [4.42, 6.278, 13.472], [2.098, 4.106, 13.216], [5.052, 5.249, 19.075], [8.746, 6.191, 17.008], [8.766, 1.093, 16.965], [1.318, 2.472, 14.407], [1.462, 6.639, 15.717], [1.687, 2.66, 19.068], [2.425, 8.71, 15.231], [5.064, 6.074, 17.098], [0.214, 4.808, 17.434], [6.729, 5.06, 17.287], [8.754, 10.437, 19.047]]}, "structure_after_r2SCAN": {"cell_angstrom": [10.5, 10.5, 30.0], "elements": "O O O O O O Si Si O Si Si O Si Si O O O Si O O O O O Si O Si O O O O O O Si O O Si Si Si O Si O O O O Si O O O Si O O Si Si Si O Si O O O Si O Si O O O Si O O O Si O O O Hf O Hf O O Hf O O O O O Hf Hf O O O O O O Hf O Hf O O O O Hf O O O O O O Hf Hf Hf Hf O O Hf O O O Hf Hf O O O Hf O O O Hf Hf Hf O Hf O O O Hf Hf O O Hf O O O O O Hf O Pb O O Ta O Pb O O Pb Pb Pb O O Pb Ta O O O", "tags": "0100101101011100000011111000011001011101100101010000111000100011111111112112211222121222121121121111222111121211222221222121222221211211121121111111111111111111111", "positions_angstrom": [[6.141, 8.973, 7.544], [6.484, 6.883, 12.948], [9.391, 1.949, 9.304], [10.166, 5.298, 6.498], [0.748, 7.825, 10.211], [6.963, 2.756, 8.656], [8.342, 3.192, 9.399], [9.888, 8.902, 14.203], [1.742, 6.793, 5.726], [4.359, 8.815, 10.753], [8.683, 5.002, 7.104], [9.023, 0.436, 11.356], [8.876, 3.632, 12.308], [3.227, 0.694, 12.116], [5.403, 3.307, 6.698], [3.148, 7.397, 7.902], [1.824, 9.548, 8.227], [3.17, 6.574, 6.498], [3.683, 3.306, 8.676], [4.172, 9.455, 9.293], [5.674, 9.261, 11.595], [8.745, 2.367, 13.309], [8.942, 7.044, 11.452], [3.475, 3.344, 10.301], [4.476, 7.168, 10.545], [0.199, 6.823, 6.248], [8.494, 9.266, 6.82], [4.538, 7.1, 5.769], [6.724, 8.22, 5.248], [3.604, 1.861, 10.979], [6.429, 7.004, 15.84], [7.877, 6.436, 6.882], [0.592, 8.653, 8.814], [2.029, 4.012, 10.57], [10.077, 9.801, 9.297], [9.053, 0.421, 9.752], [10.539, 7.325, 11.599], [5.794, 10.061, 13.009], [7.638, 0.006, 9.058], [7.605, 6.262, 12.029], [4.518, 0.552, 13.14], [3.407, 5.007, 6.749], [8.854, 4.558, 8.677], [0.952, 6.05, 11.984], [5.357, 8.448, 6.187], [8.274, 5.0, 12.875], [4.016, 9.436, 6.529], [1.992, 1.121, 13.011], [8.147, 7.855, 6.038], [7.968, 3.675, 6.418], [6.979, 1.038, 6.711], [7.304, 10.127, 7.531], [1.339, 4.483, 11.965], [5.3, 5.766, 10.155], [7.056, 0.52, 13.013], [4.506, 4.257, 7.665], [0.11, 7.644, 7.65], [5.345, 5.358, 8.578], [5.101, 4.809, 14.856], [3.329, 9.028, 7.977], [9.567, 7.525, 5.27], [6.842, 2.643, 7.046], [8.033, 3.338, 10.961], [9.475, -0.038, 13.895], [3.138, 9.619, 11.537], [8.608, 0.821, 12.852], [4.545, 4.492, 10.897], [8.469, 8.137, 14.486], [6.828, 5.84, 10.632], [7.048, 8.384, 15.29], [10.643, 8.35, 12.865], [10.448, 3.676, 12.018], [10.877, 3.019, 24.223], [4.016, 8.684, 18.439], [7.379, 9.345, 16.567], [10.875, 9.71, 22.698], [5.626, 8.591, 22.411], [7.341, 4.775, 20.491], [5.657, 6.153, 20.106], [5.625, 5.869, 22.211], [5.626, 3.34, 22.401], [7.374, 3.02, 24.221], [3.86, 1.988, 20.403], [9.125, 8.595, 22.405], [5.592, 0.883, 20.104], [7.376, 4.458, 22.692], [10.878, 5.826, 24.163], [10.873, 0.576, 24.175], [7.438, 7.315, 20.352], [2.125, 8.59, 22.406], [9.367, 2.242, 18.449], [3.953, 4.738, 20.608], [2.125, 7.117, 23.795], [3.946, 9.964, 20.465], [3.845, 3.461, 18.966], [9.126, 3.344, 22.409], [10.819, 4.724, 20.545], [3.65, 4.23, 16.841], [7.403, 1.982, 20.083], [7.418, 8.75, 18.818], [5.633, 0.618, 22.214], [9.126, 5.872, 22.209], [3.873, 8.266, 24.225], [7.392, 9.978, 20.488], [3.736, 7.237, 19.985], [3.977, 6.712, 17.145], [7.427, 3.226, 18.379], [2.126, 1.87, 23.8], [9.022, 6.055, 20.105], [5.625, 7.119, 23.798], [7.437, 1.833, 16.89], [5.644, 10.096, 18.49], [10.878, 4.456, 22.692], [3.876, 5.823, 24.167], [2.13, 5.867, 22.209], [10.874, 8.267, 24.222], [3.876, 9.704, 22.697], [10.819, 8.653, 18.913], [7.375, 5.826, 24.166], [7.376, 8.268, 24.224], [9.127, 0.624, 22.214], [2.164, 0.768, 20.067], [2.128, 3.337, 22.405], [0.348, 8.902, 15.482], [3.877, 3.017, 24.222], [3.877, 4.456, 22.692], [9.125, 7.122, 23.794], [5.627, 1.872, 23.796], [3.878, 0.575, 24.166], [9.182, 0.918, 20.124], [2.122, 0.617, 22.217], [5.821, 7.563, 18.556], [2.055, 9.703, 18.71], [7.376, 9.71, 22.699], [10.963, 3.472, 18.892], [10.822, 9.957, 20.559], [3.72, 9.373, 16.626], [9.126, 1.872, 23.8], [2.188, 4.762, 18.846], [9.14, 4.712, 18.552], [7.38, 0.577, 24.174], [5.451, 2.272, 18.451], [10.934, 1.987, 20.37], [2.06, 6.204, 20.198], [1.524, 7.085, 18.097], [5.482, 0.778, 16.471], [9.077, 7.452, 18.393], [5.922, 9.149, 14.344], [2.244, 5.664, 16.886], [10.826, 7.302, 20.389], [4.34, 6.114, 13.33], [2.341, 4.161, 13.186], [5.49, 4.832, 18.555], [9.176, 5.784, 16.498], [9.314, 0.801, 16.554], [2.242, 2.604, 14.69], [2.042, 6.432, 15.236], [2.152, 2.218, 18.525], [2.545, 8.699, 14.888], [5.44, 5.471, 16.552], [0.729, 4.381, 16.821], [7.167, 4.59, 16.771], [9.237, 10.042, 18.548]]}, "run_times": ["melt and quench of 2 cells with the learned potential PET-MAD, 64 runs (163 atoms): 2,686 to 6,185 s each on 4 vCPUs (AMD EPYC).", "r²SCAN relaxation, 128 runs (163 atoms): 104 to 767 s each on 16 vCPUs (AMD EPYC, Intel Xeon).", "HSE06 single point, 4 runs (163 atoms): 394 to 766 s each on 16 vCPUs (AMD EPYC, Intel Xeon)."]}